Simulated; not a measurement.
{"formula": "Li2Mo2O5(SeO3)2", "space_group": "Pmn2_1", "property": "a calculation that gave no result", "of": "relaxed structure and ground state", "method": {"name": "SCAN", "program": "VASP 6.6.1", "in_general": "The crystal is relaxed with density functional theory in VASP, a plane-wave PAW code, using SCAN, a meta-GGA functional, with spin. DFT starts from a learned potential's guess (PET-MAD or PET-OMat) where that lies near the starting structure, and from the starting structure too where the guess goes far. A few collinear magnetic orders are tried wherever a moment survives, and the relaxation keeps the starting symmetry unless such an order lowers it. All this is at 0 K, for perfectly ordered crystals, without zero-point energy, spin–orbit coupling, a Hubbard U or long-range dispersion forces. VASP gives the energies, forces and stresses, and our own optimiser moves the atoms and the cell, with the stress corrected for the finite cutoff."}, "notes": ["Its times may leave out other runs that it had begun."], "structure": {"relaxed_in": null, "starting_structure": "a measured one from the Crystallography Open Database", "before_relaxation": {"space_group": "Pmn2_1", "cell": {"a": 8.269, "b": 16.655, "c": 19.232}, "sites": [["Li", "2a", 0, 0.0016, 0], ["Li", "2a", 0, 0.0117, 0.4862], ["Li", "2a", 0, 0.4912, 0.2506], ["Li", "2a", 0, 0.4953, 0.7346], ["Li", "4b", 0.216, 0.3392, 0.4954], ["Li", "4b", 0.223, 0.1666, 0.2443], ["Li", "4b", 0.234, 0.6741, 0.4864], ["Li", "4b", 0.235, 0.838, 0.2448], ["Mo", "4b", 0.2011, 0.8625, 0.5733], ["Mo", "4b", 0.2022, 0.8428, 0.0637], ["Mo", "4b", 0.2037, 0.0024, 0.8477], ["Mo", "4b", 0.2042, 0.6478, 0.8172], ["Mo", "4b", 0.2061, 0.4896, 0.0961], ["Mo", "4b", 0.2066, 0.3508, 0.8149], ["Se", "2a", 0, 0.0107, 0.2245], ["Se", "2a", 0, 0.1726, 0.8814], ["Se", "2a", 0, 0.2366, 0.3904], ["Se", "2a", 0, 0.2642, 0.6385], ["Se", "2a", 0, 0.2661, 0.1167], ["Se", "2a", 0, 0.4655, 0.9284], ["Se", "2a", 0, 0.5183, 0.4701], ["Se", "2a", 0, 0.6584, 0.1257], ["Se", "2a", 0, 0.7058, 0.6767], ["Se", "2a", 0, 0.7807, 0.3693], ["Se", "2a", 0, 0.7983, 0.9206], ["Se", "2a", 0, 0.9834, 0.6806], ["O", "2a", 0, 0.0039, 0.7673], ["O", "2a", 0, 0.0078, 0.8986], ["O", "2a", 0, 0.1024, 0.2551], ["O", "2a", 0, 0.1826, 0.6853], ["O", "2a", 0, 0.2693, 0.8493], ["O", "2a", 0, 0.274, 0.0322], ["O", "2a", 0, 0.3126, 0.4442], ["O", "2a", 0, 0.4021, 0.7925], ["O", "2a", 0, 0.4801, 0.0161], ["O", "2a", 0, 0.4916, 0.1455], ["O", "2a", 0, 0.5989, 0.7867], ["O", "2a", 0, 0.613, 0.4939], ["O", "2a", 0, 0.7242, 0.8604], ["O", "2a", 0, 0.7544, 0.0942], ["O", "2a", 0, 0.7878, 0.6239], ["O", "2a", 0, 0.8003, 0.2857], ["O", "2a", 0, 0.8915, 0.0326], ["O", "2a", 0, 0.9177, 0.5523], ["O", "4b", 0.1546, 0.1971, 0.1355], ["O", "4b", 0.1548, 0.2505, 0.578], ["O", "4b", 0.1555, 0.2572, 0.3317], ["O", "4b", 0.1561, 0.7279, 0.7305], ["O", "4b", 0.1567, 0.4736, 0.5182], ["O", "4b", 0.1572, 0.616, 0.0809], ["O", "4b", 0.157, 0.9625, 0.2691], ["O", "4b", 0.159, 0.4019, 0.92], ["O", "4b", 0.1586, 0.7119, 0.3798], ["O", "4b", 0.1604, 0.1331, 0.8372], ["O", "4b", 0.1613, 0.92, 0.6756], ["O", "4b", 0.162, 0.7701, 0.9706], ["O", "4b", 0.1678, 0.9822, 0.4151], ["O", "4b", 0.1704, 0.0925, 0.5247], ["O", "4b", 0.1696, 0.4099, 0.2693], ["O", "4b", 0.1714, 0.065, 0.0435], ["O", "4b", 0.1712, 0.5716, 0.2944], ["O", "4b", 0.172, 0.4907, 0.6656], ["O", "4b", 0.1996, 0.873, 0.1486], ["O", "4b", 0.2009, 0.7931, 0.5076], ["O", "4b", 0.217, 0.902, 0.8334], ["O", "4b", 0.2223, 0.6094, 0.8992], ["O", "4b", 0.2358, 0.2891, 0.7452], ["O", "4b", 0.2369, 0.3889, 0.0828]]}}, "notes_on_the_results": {"notes": ["It was stopped before it finished."]}, "run_times": {"this_calculation": ["The learned potential PET-MAD, first guess at the structure, which DFT may not use (204 atoms): 54 s on 4 vCPUs (Intel Xeon).", "VASP, SCAN single point (204 atoms, 4 k-points, spin-polarised, light settings): 3.7 h on 16 vCPUs (Intel Xeon).", "VASP, SCAN single point (204 atoms, 8 k-points): 2.4 h on 32 vCPUs (AMD EPYC).", "The learned potential PET-OMat, finite-difference Hessian to precondition DFT's relaxation (204 atoms): 3.2 min on 4 vCPUs (AMD EPYC).", "VASP, SCAN relaxation (204 atoms, 4 k-points, 15 steps): 8.9 h on 32 vCPUs (Intel Xeon).", "VASP, SCAN single point with band energies, unfinished, 2 runs (204 atoms): 1.8 h (8 k-points) and 8.0 h (4 k-points) on 32 vCPUs (AMD EPYC).", "Together these used 737 vCPU-hours."]}}